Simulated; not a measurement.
{"formula": "KAu(IO3)4", "space_group": "C2", "property": "point defect", "of": {"defect": "interstitial K"}, "method": {"name": "r²SCAN supercell at one k-point, searched from several starting structures in PBEsol, corrected for its size, and set against HSE06's band edges", "program": "VASP 6.6.1, with our DFT code for the band edges and the permittivity, and pydefect 0.10.1 for the correction"}, "notes": ["Charges from +1 to −1 were calculated, in a supercell of 72 atoms whose images lie 10.0 Å apart. There, at one mean-value k-point, away from Γ, VASP relaxed six defect structures with PBEsol, and then, with r²SCAN, the best at each charge that the defect held. A relaxation stops, often at its first step in the second functional, once it is predicted to gain under 4 meV more in the first or 8 meV in the second, and that gain is counted. One that runs out of steps may have up to 50 meV left. The size correction (after Kumagai and Oba) uses a static permittivity of 6.8 to 11.2 by axis.", "Only its likeliest places were calculated, so a lower one may have been missed. Only the nearest neighbours are listed, so longer bonds may be left out.", "The remaining notes are on the crystal's structure and ground state.", "In our tests on compounds of Rh, Ir, Pd, Pt or Au with oxygen or a halogen, the gap in r²SCAN was typically 30 to 50% narrower than HSE06's, which may itself be too wide."], "caution": "Some of these results are doubtful; see the notes after them.", "values": {"stable_charges": null, "transition_levels": null, "formation_energy_with_fermi_level_at_valence_band_top_eV": null, "formation_energy_with_fermi_level_in_mid_gap_eV": null}, "structure": {"cell": {"a": 13.477, "b": 5.485, "c": 8.373, "beta": 108.96}, "sites": [["K", "2a", 0, -0.008, 0], ["Au", "2b", 0, 0.8187, 0.5], ["I", "4c", 0.1533, 0.506, 0.3423], ["I", "4c", 0.1786, 0.5553, 0.8341], ["O", "4c", 0.0263, 0.4297, 0.1983], ["O", "4c", 0.1029, 0.8366, 0.7308], ["O", "4c", 0.1177, 0.82, 0.4043], ["O", "4c", 0.15, 0.3466, 0.5291], ["O", "4c", 0.1984, 0.1473, 0.1888], ["O", "4c", 0.1962, 0.6819, 0.0409]], "relaxed_in": "r²SCAN", "starting_structure": "a calculated one from the Materials Project"}, "ground_state": {"method": "r²SCAN", "program": "our DFT code", "energy_above_hull_meV_per_atom": 0, "magnetic_order": "none"}, "notes_on_the_results": {"notes": ["The band edges are HSE06's, by our DFT code, 3.7 eV apart. Aligned by the mean electrostatic potential, HSE06's valence-band top lies 0.69 eV below r²SCAN's, and its conduction-band bottom 0.44 eV above r²SCAN's, whose gap is 2.61 eV with the supercell's settings. These values leave out spin–orbit coupling, which widens the ground state's gap by 0.02 eV. Unless it is said below, a deep level stays put while those edges move, so its depth changes by that edge's shift.", "The defect's levels aren't settled, since at a charge of −1 the whole cell rearranged. Started from the same rearrangement, the perfect supercell gains nothing that matters in PBEsol, so the rearrangement is the defect's own, and reaches too far for this cell.", "The study goes on without counting those runs of the defect, so none of the numbers below is settled. That leaves no calculated state at a charge of −1, though one there may be stable. It may lie far lower, so any formation energy below may be far too high, and any charge beyond those that were calculated is a guess. As the Fermi level rises through the gap, the defect's charge goes from +1 to 0. (+1/0) lies 2.60 eV above the valence-band top and 1.14 eV below the conduction-band bottom. A missing state could only deepen the donor level.", "At a charge of +1, it has 6 O at 2.53 to 3.09 Å and 1 Au at 3.01 Å, and one O atom has moved 0.7 Å away from it. At a charge of 0, with one unpaired electron and 54% of the atoms' spin on one Au, it has 6 O at 2.56 to 3.07 Å and 1 Au at 3.05 Å, and one O atom has moved 0.8 Å away from it.", "Formation energy, not settled: 2.11 eV with the Fermi level in mid-gap (0.24 eV at the valence-band top and 2.84 eV at the conduction-band bottom), with a chemical potential, counted from the element at 0 K, of −4.46 eV for K, in equilibrium with solid K₂Au(IO₃)₅ from the Materials Project and solid Au₂O₃ from the Materials Project. By these energies the crystal can't form from I₂ and O₂ at 1000 K and 1 bar (−1.06 eV for I and −1.10 eV for O), so the growth that needs the least of those gases is taken, whether or not it is the best.", "At a charge of 0 the defect can capture a hole from the valence-band top, which frees 2.60 eV. Its luminescence isn't settled, since its levels aren't, so these numbers are only for information. The atoms then move, by 4.0 amu^½ Å in mass-weighted distance, and give 0.98 eV to phonons, so the emission peaks at 1.62 eV. Of that relaxation, 0.23 eV is the correction for the cell's size, mostly for the ions' polarisation beyond it. The motion and its forces are only those within the cell. By the forces that set off that motion, the phonons' mean energy is 58 meV, and so the Huang–Rhys factor is 17. That makes the band 0.56 eV wide at half its height in the cold, and 0.62 eV at 300 K. The two states' parabolas cross 0.68 eV up, which is the classical barrier to capture without light. Any error in HSE06's gap passes into these energies.", "At a charge of −1 at least one starting structure didn't settle, or rearranged the whole cell, and is left out.", "These further numbers aren't settled. A state at a charge of −1 isn't counted, since the whole cell rearranged. If it is counted, then by r²SCAN's own states, at +1, 0 and −1, (0/−1) lies 0.75 eV below the conduction-band bottom.", "Another form of this crystal is 2 meV per atom lower, so this one may be unstable to a distortion that this supercell can't hold."], "on_the_method": {"known_error": "This sort of defect wasn't checked systematically, but donors' levels deeper than 0.1 eV were 0.4 eV from measured ones on average, and anion vacancies' 0.6 eV; formation energies were 0.5 eV off for Schottky and Frenkel pairs, nearly all in halides, and a like calculation of neutral oxygen vacancies was 0.8 eV off."}}, "run_times": {"this_property": ["Our DFT code, r²SCAN single point (18 atoms, 36 k-points): 22 s on 4 vCPUs (Intel Xeon).", "Our DFT code, HSE06 single point with band energies (18 atoms, 36 k-points, bands at 3 k-points): 4.1 min on 16 vCPUs (Intel Xeon).", "Our DFT code, r²SCAN single point with band energies (18 atoms, 72 k-points, bands at 4 k-points): 38 s on 4 vCPUs (Intel Xeon).", "Our DFT code, r²SCAN DFPT Γ-point phonons, permittivity and Born charges with their ground state (18 atoms, 50 k-points, further k-points of its own for the field's response): 96 s on 16 vCPUs (Intel Xeon).", "pydefect, finite-size charge corrections, 9 runs: 2 to 4 s each on 4 vCPUs, summing to 22 s.", "Its runs, timed or not, include those on the perfect crystal, and any on an element, but not those behind its hull of competing phases."]}}